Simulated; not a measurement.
{"formula": "Y4RhBi", "space_group": "P2_1/m", "property": "magnetic ground state among collinear orders", "method": {"name": "r²SCAN", "program": "dft", "known_error": "On metals with no moment on V to Ni or in an f shell in our tests, it told rightly whether a magnet has a net moment or is an antiferromagnet in 4 of 7, gave moments to 7 of 18 that have no magnetic order, and made weak magnets' moments several times too large. Its competing phases and elements may have used any of our builds. Put on one zero, their energies agreed within 0.13 meV per atom in nine of ten, but about one magnetic run in fifty ended in another state."}, "notes": ["The moments are spins alone, and a site's is that within a sphere whose radius is about 0.4 of its atom's shortest bond.", "A label such as Y2 counts that element's sites, in the structure's order.", "The values with spin–orbit coupling rest on a further run, with no atom moved and the spins started along c. All the others leave it out."], "caution": "Some of these results are doubtful; see the notes after them.", "structure": {"cell": {"a": 6.225, "b": 6.671, "c": 8.667, "beta": 109.69}, "sites": [["Y", "2e", 0.0631, 0.25, 0.411], ["Y", "2e", 0.0998, 0.25, 0.8747], ["Y", "4f", 0.4906, 0.501, 0.296], ["Rh", "2e", 0.7631, 0.25, 0.5691], ["Bi", "2e", 0.7084, 0.25, 0.0471]], "relaxed_in": "r²SCAN", "starting_structure": "a calculated one from the Alexandria database"}, "values": {"magnetic_order": "ferromagnetic", "kind_of_order_is_decided_in_this_method": true, "net_moment_μB_per_formula_unit": 0.33, "magnetisation_T": 0.022, "site_moments_μB": {"Y2": 0.05}, "spin_polarisation_at_fermi_level_percent": -4, "with_spin_orbit": {"net_spin_moment_μB_per_formula_unit": 0.33}, "without_it_on_the_same_k_points": {"net_spin_moment_μB_per_formula_unit": 0.33}, "list_of_orders": [{"order": "parallel spins", "energy_meV_per_magnetic_atom": 0}, {"order": "no moments", "energy_meV_per_magnetic_atom": 6.2}]}, "ground_state": {"method": "r²SCAN", "program": "dft", "energy_above_hull_meV_per_atom": 63}, "notes_on_the_results": {"notes": ["By their coarse meshes of k-points, the list's energies can be several meV off.", "The polarisation is averaged over about 0.1 eV, and is negative since it favours the minority spin.", "DFT often gives a metal weak moments that the real one lacks, so this one's may not be real.", "This is the lowest state found from eight collinear starts. The list's distances and energies, per magnetic atom, are from rougher runs with fewer k-points, on the structure relaxed from parallel spins. With the two compared states relaxed and with the full k-points, the best other state lies 5.5 meV per magnetic atom higher. Most of the moment lies outside the spheres of the atoms that count as magnetic, so these energies aren't couplings between those atoms' spins. The atoms that count as magnetic here are 1/4 of the Y."]}}